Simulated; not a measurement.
{"formula": "AuF5", "space_group": "C2/c", "property": "magnetic ground state among collinear orders", "method": {"name": "r²SCAN+rVV10", "program": "dft", "known_error": "On oxides and halides that come out as metals without a U in our tests, it told rightly whether a magnet has a net moment or is an antiferromagnet in 25 of 44, and gave moments to 32 of 38 that have no magnetic order. Its competing phases and elements may have used any of our builds. Put on one zero, their energies agreed within 0.13 meV per atom in nine of ten, but about one magnetic run in fifty ended in another state."}, "notes": ["The moments are spins alone, and a site's is that within a sphere whose radius is about 0.4 of its atom's shortest bond.", "A label such as F2 counts that element's sites, in the structure's order.", "The values with spin–orbit coupling rest on a further run, with no atom moved and the spins started along c. All the others leave it out.", "Without a U, r²SCAN+rVV10 can turn an insulating oxide or halide with moments into a metal.", "r²SCAN+rVV10 can give a metal moments that are too large, or that the real one lacks, and can choose the wrong order."], "caution": "Some of these results are doubtful; see the notes after them.", "values": {"magnetic_order": "ferromagnetic", "kind_of_order_is_decided_in_this_method": false, "net_moment_μB_per_formula_unit": 0.5, "magnetisation_T": 0.072, "site_moments_μB": {"Au": 0.1, "F2": 0.1, "F3": 0.08}, "spin_polarisation_at_fermi_level_percent": -78, "with_spin_orbit": {"net_spin_moment_μB_per_formula_unit": 0.44}, "without_it_on_the_same_k_points": {"net_spin_moment_μB_per_formula_unit": 0.61}, "list_of_orders": [{"order": "parallel spins", "energy_meV_per_magnetic_atom": 0}, {"order": "spins opposed in half of the Au–Au pairs at 4.06 Å", "energy_meV_per_magnetic_atom": 2.6}, {"order": "no moments", "energy_meV_per_magnetic_atom": 38}]}, "structure": {"cell": {"a": 7.386, "b": 6.37, "c": 7.999, "beta": 119.98}, "sites": [["Au", "4a", 0, 0, 0], ["F", "4e", 0, 0.0533, 0.25], ["F", "8f", 0.0613, 0.2855, -0.0153], ["F", "8f", 0.2117, 0.4342, 0.3592]], "relaxed_in": "r²SCAN+rVV10", "starting_structure": "a calculated one from the Alexandria database"}, "ground_state": {"method": "r²SCAN+rVV10", "program": "dft", "energy_above_hull_meV_per_atom": 85}, "notes_on_the_results": {"notes": ["By their coarse meshes of k-points, the list's energies can be several meV off.", "The polarisation is averaged over about 0.1 eV, and is negative since it favours the minority spin.", "The crystal lies 85 meV per atom above another structure of this formula, one built by analogy with a form of PtF₅, in space group P2_1/c.", "Another structure of this formula, a measured one (COD 1510145) in space group Pnma, lies 74 meV per atom below the crystal.", "The magnetic order is undecided, since the lowest states are too close to rank with confidence. One of them has opposed spins and no net moment, and the values are for another. The pairs that F bridges at over 140° are Au–F–Au at 4.00 Å (161°).", "This is the lowest state found from nine collinear starts. The list's distances and energies, per Au, are from rougher runs with fewer k-points, on the structure to which parallel spins first relaxed. With the two compared states relaxed and with the full k-points, the best other state lies 1.8 meV per Au higher.", "Spin–orbit coupling takes the ground state's density of states at the Fermi level from 0.47 to 0.59 per eV per atom."]}}